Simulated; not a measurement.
{"formula": "V3S5", "space_group": "P1", "property": "piezoelectric response", "method": {"name": "r²SCAN+U (U = 1 eV on V), from the Berry phases and stresses of strained cells, the Born charges and the vibrations at Γ, at 0 K, with those charges from Berry phases, and with the electronic permittivity in PBEsol+U (U = 2.4 eV on V), in its magnetic order", "program": "dft", "known_error": "In our tests of r²SCAN on three crystals like wurtzite, d₃₃ was 2 to 20% from the measured one, and a soft crystal's coefficients, or those whose electrons' and atoms' parts largely cancel, can be much further off; none of those tests was on a magnet or was in r²SCAN+U."}, "notes": ["The coefficients are the independent ones of one domain, in Voigt's notation, with x along a and y in the plane of a and b. e is for a held strain, and d for a free crystal. Both change sign in the inverted crystal.", "The remaining notes are on the crystal's structure and ground state.", "r²SCAN can choose the wrong magnetic order, or give one to a crystal that really has none."], "caution": "Some of these results are doubtful; see the notes after them.", "structure": {"cell": {"a": 5.58, "b": 7.111, "c": 7.831, "alpha": 110.8, "beta": 97.17, "gamma": 104.93}, "sites": [["V", "1a", 0, 0, 0], ["V", "1a", 0.0706, 0.2906, 0.8007], ["V", "1a", 0.199, 0.3956, 0.3934], ["V", "1a", 0.4132, 0.8019, 0.7985], ["V", "1a", 0.6073, 0.1938, 0.1935], ["V", "1a", 0.7992, 0.5981, 0.5958], ["S", "1a", 0.0444, 0.652, 0.8917], ["S", "1a", 0.1025, 0.9419, 0.7042], ["S", "1a", 0.241, 0.0559, 0.2922], ["S", "1a", 0.3029, 0.3407, 0.1008], ["S", "1a", 0.4331, 0.4503, 0.6921], ["S", "1a", 0.4956, 0.7369, 0.498], ["S", "1a", 0.6396, 0.852, 0.0928], ["S", "1a", 0.7032, 0.1454, 0.8996], ["S", "1a", 0.8427, 0.2525, 0.4946], ["S", "1a", 0.9007, 0.5402, 0.3026]], "relaxed_in": "r²SCAN", "starting_structure": "a guess, made by putting other elements into another crystal's structure, and relaxing or resizing it with learned potentials"}, "values": {"largest_longitudinal_e_C_per_m2": 1.03, "largest_longitudinal_d_pC_per_N": 15.3, "largest_shear_d_pC_per_N": 24.9, "size_of_hydrostatic_d_pC_per_N": 13.3, "largest_longitudinal_g_mV_m_per_N": 105, "largest_thickness_coupling_k2_percent": 8.8, "largest_shear_thickness_coupling_k2_percent": 7.3, "largest_clamped_film_e31f_C_per_m2": 1.34, "largest_harvesting_figure_GPa": 3.6, "e_C_per_m2": {"e11": 0.93, "e12": 0.48, "e13": -1.02, "e14": 0.03, "e15": -0.35, "e16": -0.2, "e21": -0.08, "e22": -0.75, "e23": 0.23, "e24": 0.11, "e25": -0.11, "e26": -0.09, "e31": -0.16, "e32": 0.39, "e33": 0.44, "e34": -0.29, "e35": -0.22, "e36": -0.26}, "d_pC_per_N": {"d11": 7.3, "d12": 8.5, "d13": -13.3, "d14": 5.6, "d15": -4.6, "d16": -4.5, "d21": 0.3, "d22": -12.9, "d23": 3.7, "d24": 4.3, "d25": -1.9, "d26": -2.0, "d31": -2.4, "d32": 6.2, "d33": 5.9, "d34": -12.9, "d35": -3.4, "d36": -5.4}}, "ground_state": {"method": "r²SCAN", "program": "dft", "energy_above_hull_meV_per_atom": 56, "magnetic_order": "antiferromagnetic"}, "notes_on_the_results": {"notes": ["Those differ slightly, which adds to the error of any difference between the runs, and can by itself fail a check.", "In r²SCAN the gap is under 0.3 eV, so the crystal was relaxed again in r²SCAN+U, with a U of 1 eV on V. These results are for that crystal, and the structure that is given is the one from which it began. The new cell is 5.3% larger, and its gap on the k-mesh is 0.35 eV.", "Perturbation theory here doesn't take r²SCAN with spin, so the electronic permittivity, on which k² and g rest in part, is PBEsol+U's. HSE06 gave no electronic permittivity. The response to a field didn't converge with the k-points of our usual mesh, and no finer one was run. So PBEsol stood in for HSE06, with a U of 2.4 eV on V. In our tests PBEsol+U's value was 8 to 34% above HSE06's in seven magnets, and 81% in one with a narrow gap, so it doesn't compare well with another crystal's in HSE06.", "Elastic constants, with the atoms free and no field: C₁₁ = 155, C₁₂ = 21.2, C₁₃ = 30.0, C₂₂ = 70.9, C₂₃ = 25.9, C₃₃ = 119, C₄₄ = 39.3, C₅₅ = 52.8 and C₆₆ = 38.0 GPa, among others.", "The longitudinal e is largest in size along (x, y, z) = (−0.98, 0.17, 0.12), at −1.03 C/m². Of that, −1.01 comes from the electrons with the atoms held, and −0.02 from the atoms' shifts.", "A plate's most nearly longitudinal thickness vibration has a coupling k² of up to 8.8%, with the plate's normal along (x, y, z) = (0.00, −0.88, 0.47). Along it, the static permittivity with the cell held is 14.8, and the stiffness against stretching is 59 GPa. A shear thickness vibration's k² is up to 7.3%, with the normal along (x, y, z) = (0.32, −0.66, 0.68). Its motion is along (x, y, z) = (0.12, 0.89, 0.44), with an e of 0.74 C/m² in size and a stiffness at zero field of 36.3 GPa. The static permittivity along that normal is 21.5.", "In a film that its substrate holds in the plane, the transverse coefficient e₃₁,f, which is the charge on its faces for a stretch in the plane, is up to 1.34 C/m² in size, with the film's normal along (x, y, z) = (−0.97, 0.17, 0.17). With that normal, e₃₁,f is +1.34 C/m² for a stretch along (x, y, z) = (0.17, 0.00, 0.99), against −0.35 for one across that. Of the +1.34, +0.86 comes from the electrons with the atoms held, and +0.48 from the atoms' shifts. The harvesting figure e₃₁,f²/ε is up to 3.6 GPa, with the normal along (x, y, z) = (−0.98, 0.11, 0.18), where the film's relative permittivity is 55.9.", "In size, the largest longitudinal d is 15.3 pC/N, along (x, y, z) = (0.10, −0.93, 0.35). The largest voltage coefficient g of a plate with electrodes on its faces, which is d over the free crystal's permittivity, both along its normal, is 105 mV m/N, along (x, y, z) = (−0.04, −0.87, 0.49). The largest shear coefficient of any cut is 24.9 pC/N in size, with the field along (x, y, z) = (−0.92, 0.37, 0.12), and the shear in the plane normal to the field. The hydrostatic coefficient, which is the polarisation that an equal pressure on all sides gives, is 13.3 pC/N in size.", "For comparison, the crystal was relaxed again and calculated wholly in PBEsol, with a U of 2.4 eV on V. Against the new cell's, its volume there is 4.6% smaller. Its gap on the k-mesh is then 0.33 eV. That gives a largest longitudinal e of 1.34 C/m² and d of 23.3 pC/N. That relaxation, and any run in PBEsol with phonons or Berry phases, count in this record's times, but not in its values.", "The remaining notes are on the crystal's structure and ground state.", "Another structure of this formula, one from the Materials Project in space group P-1, lies 30 meV per atom below the crystal.", "Calculated moments can open a gap as narrow as this crystal's in one that is really a metal, as r²SCAN's do in TaSe₂, though a real gap may also be wider."]}, "run_times": {"this_property": ["r²SCAN+U single point, 6 runs (32 atoms, spin-polarised): from 24 s (18 k-points) to 90 s (96 k-points) on 16 vCPUs (AMD EPYC), summing to 5.0 min.", "r²SCAN+U search for the lowest filling of the orbitals (32 atoms, 6 k-points, spin-polarised, light settings): 2.2 min on 4 vCPUs (AMD EPYC).", "r²SCAN+U relaxation (32 atoms, 40 k-points, spin-polarised, 6 steps): 2.1 min on 16 vCPUs (AMD EPYC).", "r²SCAN+U single point with band energies, 3 runs (32 atoms, 75 k-points, spin-polarised): from 61 s (bands at 15 k-points) to 3.6 min (bands at 145 k-points) on 16 vCPUs (AMD EPYC), summing to 6.2 min.", "r²SCAN+U finite-difference Γ-point phonons with their ground state (32 atoms, 75 k-points, spin-polarised): 10 h on 16 vCPUs (AMD EPYC).", "r²SCAN+U single point with Berry-phase polarisation, 97 runs (32 atoms, 100 k-points, spin-polarised): 7.6 to 34 min each on 16 vCPUs, summing to 20 h.", "HSE06 single point (32 atoms, 18 k-points, spin-polarised): 66 min on 16 vCPUs (AMD EPYC).", "HSE06 DFPT permittivity and Born charges with their ground state (32 atoms, 18 k-points, spin-polarised): 5.4 h on 32 vCPUs (AMD EPYC).", "PBEsol+U single point, 7 runs (32 atoms, spin-polarised): from 15 s (18 k-points) to 2.0 min (75 k-points) on 16 vCPUs, summing to 5.2 min.", "PBEsol+U search for the lowest filling of the orbitals (32 atoms, 6 k-points, spin-polarised, light settings): 98 s on 4 vCPUs (AMD EPYC).", "PBEsol+U single point with band energies, 6 runs (32 atoms, spin-polarised): from 84 s (75 k-points, bands at 30 k-points) to 3.5 min (80 k-points, bands at 177 k-points) on 16 vCPUs (AMD EPYC), summing to 13 min.", "PBEsol+U DFPT permittivity and Born charges with their ground state (32 atoms, 75 k-points, 384-point k-mesh for the field's response in a reduced basis, spin-polarised): 43 min on 32 vCPUs (AMD EPYC).", "r²SCAN+U single point with Berry-phase polarisation, 13 runs (32 atoms, 168 k-points, spin-polarised): 2.5 to 3.6 min each on 16 vCPUs (AMD EPYC), summing to 41 min.", "PBEsol+U relaxation (32 atoms, 40 k-points, spin-polarised, 7 steps): 65 s on 16 vCPUs (AMD EPYC).", "PBEsol+U DFPT Γ-point phonons, permittivity and Born charges with their ground state (32 atoms, 80 k-points, further k-points of its own for the field's response, spin-polarised): 42 min on 16 vCPUs (AMD EPYC).", "PBEsol+U single point with Berry-phase polarisation, 13 runs (32 atoms, 168 k-points, spin-polarised): 1.9 to 2.5 min each on 16 vCPUs (AMD EPYC), summing to 29 min.", "Together these used 729 vCPU-hours."]}}